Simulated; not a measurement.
{"property": "adsorption energy", "adsorbate": "WCl5", "adsorbate_name": "tungsten pentachloride", "adsorbate_formula": "Cl5W", "surface": "amorphous SiO₂ with 4.1 OH per nm²", "series": ["Adsorption of compounds of W on amorphous SiO₂ with 4.1 OH per nm², changing the ligands", "Adsorption of the compounds MCl5 on amorphous SiO₂ with 4.1 OH per nm², changing the central atom M", "Adsorption of WCl5 on hydroxylated amorphous oxides, changing the oxide", "Adsorption of WCl5 on hydroxylated SiO₂, changing its form and face", "Adsorption of WCl5 on the metals, nitrides and oxides that meet in selective deposition, changing the surface", "Adsorption of WCl5 on amorphous SiO₂, changing how the surface is ended"], "definition": "The energy of the slab with one adsorbate, less those of the relaxed clean slab and the free adsorbate, so that a negative one means binding. It has no zero-point, thermal or spin–orbit term.", "method": "Plane-wave PAW DFT, with a dipole correction and Gaussian smearing of 0.01 eV, extrapolated to none. r²SCAN+rVV10 relaxed the slabs at a cutoff of 570 eV with the Γ point. rev-vdW-DF2, RPBE-D3, HSE06-D3 and ωB97M-V are self-consistent single points on those structures, at 510 eV (570 for ωB97M-V). D3 is the dftd3 library's, with zero damping for RPBE and Becke–Johnson damping for HSE06. The free adsorbate is in a box, at Γ. The DFT code's cutoffs are the middle of a smooth edge, and its single points have its search for lower electronic states. Its runs with the adsorbate are spin-polarised, with the total moment held.", "slab": "The slab was cut from a glass that the learned potential PET-MAD-S 1.6 quenched from the melt, and that r²SCAN+rVV10 relaxed to zero stress. Its lower part is held, and the cut bonds there are capped with H or OH. That potential chose which silanols to condense, and annealed the top, and r²SCAN+rVV10 then chose among several forms. Its cell has 60 O, 29 Si and 12 H, and one adsorbate on one side, which is 0.69 per nm².", "search": "The learned potential PET-MAD with D3 and another learned potential proposed poses from 208 starts and 48 further moves. DFT took a few steps in 10 trials, and went on to relax 5. The search was for the whole molecule, and didn't look for its reactions, whose products may lie much lower. Starts were put in contact, so a barrier may lie between the gas and a structure here.", "known_errors": "Against 14 measured energies of small molecules on hydroxylated silica, r²SCAN+rVV10 failed our check. It missed them by 0.51 eV on average (95% of their mean), mostly binding too strongly, and changes between like cases by 0.30 eV (326%). The other methods' errors in the energies were 83% in rev-vdW-DF2, 78% in RPBE-D3, 101% in HSE06-D3 and 93% in ωB97M-V. All but one of those cases set a powder against the best site of a small patch of glass, which has deep hollows and strained Si. They leave out additions across a Si–O bond, by a rule made after the first results. On quartz, the one crystal, r²SCAN+rVV10's error was 5%. None of those adsorbates had Cl or W. In 76 adsorptions of molecules on silicon and, less often, its oxide and nitride, mostly weak ones, the mean differences from our values corrected to CCSD(T) were 8% (0.05 eV) for r²SCAN+rVV10, 10% for rev-vdW-DF2, 12% for ωB97M-V, 15% for RPBE-D3 and 17% for HSE06-D3. In 70 random cases, two searches that were at least as thorough as this one differed by over 0.05 eV in five (by up to 1.2 eV, or about 50%), and in a sixth only one of them found a minimum with the molecule whole. So a lower structure is missed in a few per cent or more. In 25 cases, 1.3 to 2 times the area moved the energy by 0.02 eV on average (1%), and 0.19 at most. In 27 cases on nine crystalline faces, a slab half as thick again moved it by 0.01 eV on average (1%) and 0.08 at most, but on rutile TiO₂(110) the thickness moved it by up to 0.3 eV (12%). ", "notes": ["This is one patch of 1.5 nm² of one glass, whose sites differ from each other and from other patches'. It has strained small rings, and hollows about 5 Å deep.", "The energies here count from a higher, metastable form."], "adsorption_energy_eV": {"r²SCAN+rVV10": -1.14, "rev-vdW-DF2": -0.94, "RPBE-D3": -0.92, "HSE06-D3": -1.16, "ωB97M-V": -1.14}, "agreement": "The 5 functionals agree on the sign. They span 0.24 eV, or 21% of r²SCAN+rVV10's value.", "log10_of_the_desorption_rate_per_s": {"about": "Only an estimate, which takes the binding energy for the barrier. Its prefactor of 1e16 per second is assumed, and could be off by two or three powers of ten. Each 0.1 eV of error in the energy is about another, and r²SCAN+rVV10 mostly binds too strongly, so the true rate is probably higher, and may lie outside the range. A reaction may come first.", "150 °C": {"r²SCAN+rVV10": 2, "range_over_the_functionals": [2, 5]}, "300 °C": {"r²SCAN+rVV10": 6, "range_over_the_functionals": [6, 8]}}, "in_r²SCAN+rVV10": {"geometry": {"about": "A bond here is a distance within 0.4 Å of the sum of two covalent radii, or 0.3 Å with H.", "binding": "Its W is bonded to 1 O of the surface. It accepts 1 hydrogen bond.", "bonds_to_the_surface": {"adsorbate W (which had bonds to 5 Cl) to surface O (which had bonds to 1 H and 1 Si)": {"ang": [2.21], "bond_index_ICOBI": [0.32]}}, "hydrogen_bonds_ang": [{"surface O–H···Cl": 2.36}], "height_of_its_lowest_Cl_over_the_outermost_O_ang": 1.61, "its_most_changed_bonds_free_and_adsorbed_ang": {"W–Cl": [[2.31, 2.401], [2.225, 2.292], [2.234, 2.289], [2.309, 2.282]]}, "largest_move_in_the_slab_but_for_H_ang": {"O": 0.32}, "shortest_distance_to_its_periodic_images_ang": 7.56}, "parts_of_the_energy_eV": {"straining_the_slab": 0.26, "straining_the_adsorbate": 0.58, "joining_the_two_in_those_shapes": -1.98}, "rVV10's_term_within_the_whole_eV": -0.34, "bader_charges_e": {"net_on_the_adsorbate's_atoms": -0.07, "at_its_closest_bonds_before_and_after": {"adsorbate W (which had bonds to 5 Cl)": [2.25, 2.37], "surface O (which had bonds to 1 H and 1 Si)": [-1.49, -1.47]}}, "dipole_of_the_free_adsorbate_debye": 0.58, "shift_of_the_vacuum_level_on_adsorption_eV": 0.44, "moments_muB": {"free_adsorbate": 1.0, "clean_slab": 0.0, "slab_with_the_adsorbate": 1.0, "of_which_on_the_adsorbate_by_hirshfeld": 0.97}, "vibrations": {"about": "Harmonic and unscaled. The slab is fixed but for atoms bonded to the adsorbate (unless 6.5 or more times as heavy as their partner), so some modes are partly the slab's. The zero-point change is with all of it fixed. The adsorbed list has only modes with over 12% of their kinetic energy on the adsorbate, so it may lack the W–O stretching against the surface, in which mostly the slab's lighter atom moves. Modes against the surface are rough, and those under 100 cm⁻¹ aren't listed.", "free_per_cm": [420, 410, 390, 362, 335, 188, 169, 166, 143, 108], "adsorbed_per_cm": [399, 371, 359, 345, 329, 271, 194, 170, 165, 152, 134, 120], "change_of_zero_point_energy_on_adsorption_eV": 0.02}, "other_relaxed_structures": [{"binding": "No atom of it is within bonding distance of the surface. It accepts 1 hydrogen bond.", "energy_from_the_same_zero_eV": -0.87}, {"binding": "It is split into Cl4OW (with O from the slab, with no bond to the surface) and Cl (bonded to the surface's Si). Within the adsorbate 1 W–Cl bond opened. Within the slab 1 Si–O and 1 O–H bonds opened and 1 O–H bond formed.", "energy_from_the_same_zero_eV": -0.88}], "structure": {"about": "In Å, from the slab's nearest atom, with z along the outward normal.", "cell_ang": [[12.048, 0.0, 0.0], [-0.184, 12.041, 0.0], [0.0, 0.0, 32.0]], "adsorbate": ["W 0.19 -0.34 2.18", "Cl 2.49 0.19 1.78", "Cl 0.70 -2.50 1.61", "Cl -2.06 -0.72 2.22", "Cl 0.47 -0.68 4.38", "Cl -0.18 1.92 2.24"], "nearest_atoms_of_the_slab": ["O 0.00 0.00 0.00", "H 3.54 -1.43 0.41", "H 0.36 0.93 -0.24", "H 2.02 2.03 -0.23", "O 1.42 -1.84 -1.37", "O 1.16 2.11 -0.68", "H 4.43 2.47 0.49", "O 3.84 -2.03 -0.28", "Si 0.05 -0.99 -1.31", "O -1.12 -2.08 -1.18", "O 3.86 2.51 -0.28", "O -0.02 -4.60 -1.23", "H 0.87 -4.45 -1.56", "O -0.21 4.38 -0.70"]}}, "orbital_levels_from_the_vacuum_eV": {"about": "A thin slab's edges differ from a thick crystal's, and may be those of either face. An empty level within 1.2 eV of the vacuum is left out.", "r²SCAN+rVV10": {"clean_slab_over_the_whole_zone": {"highest_filled": -8.15, "lowest_empty": -1.94}, "free_adsorbate": {"highest_filled": -5.87, "lowest_empty": -5.34}, "with_the_adsorbate_on_the_mesh": {"highest_filled": -5.86, "lowest_empty": -5.3, "shares_of_those_on_the_adsorbate": [0.97, 0.97]}}, "HSE06": {"clean_slab_over_the_whole_zone": {"highest_filled": -9.09, "lowest_empty": -1.75}, "free_adsorbate": {"highest_filled": -6.64, "lowest_empty": -5.09}, "with_the_adsorbate_on_the_mesh": {"highest_filled": -6.63, "lowest_empty": -5.04, "shares_of_those_on_the_adsorbate": [0.97, 0.97]}}}, "runs_below": "They are those on the slab with its adsorbate, and any that ran out of memory. The references' had like inputs, and are left out with their warnings. The first steps were stopped after six on purpose, which the DFT code can call a failure.", "run_times": ["relaxations with a learned potential, and not DFT (107 atoms): 12 s on one shared H100.", "search for poses with the learned potential PET-MAD-S 1.6.0 and D3 (107 atoms): 1,447 s on 16 vCPUs (AMD EPYC).", "r²SCAN+rVV10 first steps from several poses in the DFT code, 3 runs (107 atoms): 417 to 1,400 s each on 8 vCPUs (Intel Xeon).", "r²SCAN+rVV10 relaxation, 5 runs (107 atoms): 126 to 1,244 s each on 8 vCPUs (AMD EPYC, Intel Xeon).", "r²SCAN+rVV10 forces at displaced structures, for vibrations, in the DFT code (107 atoms): 4,297 s on 8 vCPUs (AMD EPYC).", "r²SCAN+rVV10 single point, 4 runs (107 atoms): 159 to 844 s each on 8 vCPUs (AMD EPYC, Intel Xeon).", "rev-vdW-DF2 and RPBE single points (107 atoms): 258 s on 8 vCPUs (AMD EPYC).", "HSE06 single point (107 atoms): 35 s on one H200.", "ωB97M-V single point (107 atoms): 105 s on one H200."]}